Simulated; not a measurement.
{"formula": "TiMnCu4Zn2", "space_group": "P4/mmm", "property": "plasma frequency and Fermi velocity", "method": {"name": "r²SCAN", "program": "The DFT code and BoltzTraP2 26.3.1", "known_error": "In our tests on 28 metals, its plasma frequencies missed the measured ones by 13% in the median and were mostly too high, most of all in the magnets Fe and FeSn, at 1.7 and 2.6 times the measured."}, "notes": ["BoltzTraP2 interpolated the bands from 266 irreducible k-points. The sums over the Fermi surface are at 300 K, without spin–orbit coupling. The plasma frequency is Drude's, unscreened. All electrons are taken to have one mean free path λ, which isn't calculated. Correlations that make electrons heavier are left out.", "These are the figures of the magnetic order that is given, and can change much with that order.", "The remaining notes are on the crystal's structure and ground state.", "r²SCAN can give a metal moments that are too large, or that the real one lacks, and can choose the wrong order."], "structure": {"cell": {"a": 4.233, "c": 5.789}, "sites": [["Ti", "1a", 0, 0, 0], ["Mn", "1d", 0.5, 0.5, 0.5], ["Cu", "4i", 0, 0.5, 0.2499], ["Zn", "1b", 0, 0, 0.5], ["Zn", "1c", 0.5, 0.5, 0]], "relaxed_in": "r²SCAN", "starting_structure": "a calculated one from the Open Quantum Materials Database"}, "values": {"plasma_frequency_eV": 3.64, "rms_fermi_velocity_1e5_m_per_s": 3.73, "resistivity_times_mean_free_path_1e-16_ohm_m2": 16.2, "lowest_plasma_frequency_eV": 2.55, "highest_plasma_frequency_eV": 4.07, "resistivity_times_mean_free_path_along_best_axis_1e-16_ohm_m2": 13.7, "resistivity_times_mean_free_path_along_worst_axis_1e-16_ohm_m2": 25.8}, "ground_state": {"method": "r²SCAN", "program": "dft", "energy_above_hull_meV_per_atom": 38, "magnetic_order": "antiferromagnetic"}, "notes_on_the_results": {"notes": ["The plasma frequency is 4.07 eV in the ab plane and 2.55 along c, with a root mean square of 3.64. On their own k-mesh, these sums have 0.47 states per eV and atom at the Fermi level.", "The resistivity times λ is 13.7 × 10⁻¹⁶ Ω m² in the ab plane and 25.8 along c, with a harmonic mean of 16.2."]}, "run_times": {"this_property": ["r²SCAN single point with band energies, 5 runs (16 atoms, 432 k-points, spin-polarised): from 25 s (bands at 105 k-points) to 51 s (bands at 320 k-points) on 16 vCPUs, summing to 3.7 min.", "BoltzTraP2, band interpolation and Boltzmann transport, 3 runs (16 atoms): from 7 s (16 bands, 50 irreducible k-points) to 8 s (18 bands, 266 irreducible k-points) on 4 vCPUs (Intel Xeon), summing to 22 s.", "Together these used 61 vCPU-minutes."]}}